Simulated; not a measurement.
{"formula": "Pb5(AsO4)3Cl", "space_group": "P6_3/m", "property": "orbital make-up of the electronic states", "method": {"name": "r²SCAN, with Löwdin's projections of the states", "program": "our DFT code", "known_error": "In our tests on 61 crystals, our DFT code and VASP agreed within 0.05 eV on a centre and 1 point on a share nine times in ten, but another choice of orbitals often changes a share by 10 to 60% of itself, and typically moves a centre by 0.1 eV, or by 0.3 for an early metal's d and 0.7 for a metal's p."}, "notes": ["Our DFT code projects the states on free atoms' orbitals, made orthogonal by Löwdin's method, and our own script averages over energy, so counts and shares are approximate.", "A shell's centre is the mean energy of the middle 80% of its filled states, over all its element's atoms, and its marks are the means around their 10% and 90% points. Its count includes its share of the bonds, so a formally empty shell has one too.", "What a shell has below the lowest energy that is counted, as in the 2s bands of N, O and F, is left out, so its count can be short.", "Energies are from the valence-band top, and states are counted down to −12 eV, or −17 for Pb 6s and As 4s. A shell may have gaps between its marks, so its centre is a mean and needn't be a level. Weight in a distant band can pull a mark far out, and the centre too.", "The shares of the highest filled and the lowest empty state are means over any states that are degenerate with them. Those within 0.3 eV can differ, since a flatter band nearby can outweigh that state.", "The rest of the states lies in shells that aren't named, such as most elements' outer s, or in no orbital, as between the atoms.", "These states are calculated without spin–orbit coupling, which would split Pb 6p.", "The remaining notes are on the crystal's structure and ground state.", "The gap in r²SCAN is typically 20 to 30% too narrow, by our tests.", "With spin–orbit coupling a gap in r²SCAN is usually too narrow, so it needn't be nearer the real one than the gap without."], "caution": "The crystal's structure or ground state is in some doubt; see the notes after the results.", "structure": {"cell": {"a": 10.334, "c": 7.372}, "sites": [["Pb", "4f", "1/3", "2/3", 0.0062], ["Pb", "6h", 0.2561, 0.0159, 0.25], ["As", "6h", 0.4102, 0.382, 0.25], ["O", "6h", 0.1585, 0.662, 0.25], ["O", "6h", 0.5185, 0.1198, 0.25], ["O", "12i", 0.092, 0.3594, 0.5673], ["Cl", "2b", 0, 0, 0]], "relaxed_in": "r²SCAN", "starting_structure": "a measured one from the Crystallography Open Database"}, "values": {"filled_shells": {"Pb 6s": {"electrons_per_atom": 1.9, "centre_eV": -5.17, "lower_mark_eV": -7.6, "upper_mark_eV": -0.5}, "Pb 6p": {"electrons_per_atom": 0.9, "centre_eV": -3.13, "lower_mark_eV": -5.8, "upper_mark_eV": -1.4}, "As 4s": {"electrons_per_atom": 0.5, "centre_eV": -8.5, "lower_mark_eV": -9.1, "upper_mark_eV": -6.6}, "As 4p": {"electrons_per_atom": 1.2, "centre_eV": -4.76, "lower_mark_eV": -6.0, "upper_mark_eV": -3.3}, "O 2p": {"electrons_per_atom": 4.9, "centre_eV": -2.61, "lower_mark_eV": -6.1, "upper_mark_eV": -0.8}, "Cl 3p": {"electrons_per_atom": 5.5, "centre_eV": -1.53, "lower_mark_eV": -3.3, "upper_mark_eV": -0.4}}, "shares_within_0.3_eV_of_the_valence_band_top_percent": {"O 2p": 61, "Pb 6s": 22, "Cl 3p": 12, "Pb 6p": 2, "As 4p": 1, "the rest": 2}, "shares_within_0.3_eV_of_the_conduction_band_bottom_percent": {"Pb 6p": 69, "O 2p": 9, "As 4s": 3, "As 4p": 2, "Pb 6s": 1, "Cl 3p": 1, "the rest": 15}, "shares_of_the_highest_filled_state_percent": {"O 2p": 63, "Pb 6s": 22, "Cl 3p": 11, "Pb 6p": 2, "the rest": 2}, "shares_of_the_lowest_empty_state_percent": {"Pb 6p": 71, "O 2p": 8, "As 4s": 2, "As 4p": 2, "the rest": 16}}, "ground_state": {"method": "r²SCAN", "program": "our DFT code", "energy_above_hull_meV_per_atom": 0, "magnetic_order": "none"}, "notes_on_the_results": {"notes": ["The remaining notes are on the crystal's structure and ground state.", "The ground state's band edges weren't searched for again with spin–orbit coupling, so its gap with that may be too wide."]}, "run_times": {"this_property": ["Our DFT code, r²SCAN single point with density of states (42 atoms, 36 k-points, 392-point k-mesh for the density of states): 64 s on 16 vCPUs (AMD EPYC)."]}}